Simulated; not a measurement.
{"formula": "Sr5Nb4O15", "space_group": "P-3m1", "property": "refractive index and optical absorption", "method": {"name": "r²SCAN by independent particles, moved to HSE06's gap, without excitons, local fields, phonons or spin–orbit coupling", "program": "dft", "known_error": "In our tests on 54 crystals with direct gaps over 1.2 eV, it missed the refractive index measured below the gap by 3% on average, while Abbe numbers were about a quarter too high, and absorption near the edge was often only half the measured."}, "notes": ["The onsets share the error of HSE06's gap. In our tests on 35 oxides of early transition metals to which it gave over 4 eV, HSE06's gap was always wider than the measured one, mostly an edge of absorption, by 1.0 eV on average.", "The remaining notes are on the crystal's structure and ground state.", "In a wide-gap oxide of Ti, V, Nb, Ta, Mo or W, the gap in r²SCAN is typically 0 to 15% below the measured edge of absorption, by our tests."], "caution": "The crystal's structure or ground state is in some doubt; see the notes after the results.", "structure": {"cell": {"a": 5.666, "c": 11.502}, "sites": [["Sr", "1a", 0, 0, 0], ["Sr", "2d", "1/3", "2/3", 0.2183], ["Sr", "2d", "1/3", "2/3", 0.5629], ["Nb", "2c", 0, 0, 0.321], ["Nb", "2d", "1/3", "2/3", 0.894], ["O", "3e", 0.5, 0, 0], ["O", "6i", 0.1656, 0.8344, 0.8062], ["O", "6i", 0.169, 0.831, 0.3917]], "relaxed_in": "r²SCAN", "starting_structure": "a guess, made by putting other elements into another crystal's structure, and relaxing or resizing it with learned potentials"}, "values": {"refractive_index_at_long_wavelengths": 2.1, "electronic_permittivity": 4.4, "refractive_index_at_589_nm": 2.15, "refractive_index_at_589_nm_by_polarisation": {"across c": 2.19, "along c": 2.09}, "birefringence_at_long_wavelengths": 0.093, "birefringence_at_589_nm": 0.102, "abbe_number": 27, "onset_of_direct_absorption_at_1_per_μm_eV": 4.66, "onset_above_band_gap_eV": 0.6, "onset_of_direct_absorption_at_10_per_μm_eV": 4.88, "direct_absorption_at_589_nm_per_μm": 0, "efficiency_of_an_ideal_solar_cell_0.5_μm_thick_by_direct_absorption_percent": 0.0}, "ground_state": {"method": "r²SCAN", "program": "dft", "energy_above_hull_meV_per_atom": 15, "magnetic_order": "none"}, "notes_on_the_results": {"notes": ["Every transition is moved up by 0.92 eV, which makes the least direct gap 4.12 eV, as in HSE06. The band gap in HSE06 is 4.06 eV, and without phonons nothing is absorbed between the two.", "The transition across r²SCAN's least direct gap, at A, is forbidden or nearly so: its Kane energy 2|p|²/m is under 0.01 eV. The first transition at that point whose mean Kane energy is 1 eV or more lies 0.62 eV higher.", "Direct absorption that is under 1 per μm, but can still matter in a thick piece, begins at the least direct gap of 4.12 eV.", "The polarisations' onsets lie close together: their spread, from where one reaches 1 per μm to where all do, is 0.01 eV.", "Up to 11 eV, the mean ε₂, smoothed, has peaks of 7.9 at 6.7 eV and 5.8 at 9.0 eV.", "The remaining notes are on the crystal's structure and ground state.", "The crystal lies 15 meV per atom above another structure of this formula, a measured one (COD 8101224) in space group P-3c1."]}, "run_times": {"this_property": ["HSE06 single point with band energies (24 atoms, 36 k-points, bands at 3 k-points): 41 s on 16 vCPUs (Intel Xeon).", "r²SCAN single point with independent-particle optics, 2 runs (24 atoms, 75 k-points): 18 s (1 k-point for the optics, 83 empty bands) and 14 min (115 empty bands) on 4 vCPUs (AMD EPYC).", "Together these used 67 vCPU-minutes."]}}